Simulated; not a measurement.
{"formula": "Ag2PdO2", "space_group": "Immm", "property": "relaxed structure and ground state", "method": {"name": "SCAN", "program": "VASP 6.6.1", "in_general": "The crystal is relaxed with density functional theory in VASP, a plane-wave PAW code, using SCAN, a meta-GGA functional, with spin. DFT starts from a learned potential's guess (PET-MAD or PET-OMat) where that lies near the starting structure, and from the starting structure too where the guess goes far. A few collinear magnetic orders are tried wherever a moment survives, and the relaxation keeps the starting symmetry unless such an order lowers it. All this is at 0 K, for perfectly ordered crystals, without zero-point energy, spin–orbit coupling, a Hubbard U or long-range dispersion forces. VASP gives the energies, forces and stresses, and our own optimiser moves the atoms and the cell, with the stress corrected for the finite cutoff."}, "structure": {"cell": {"a": 3.001, "b": 4.546, "c": 9.934}, "sites": [["Ag", "4i", 0, 0, 0.3583], ["Pd", "2a", 0, 0, 0], ["O", "4j", 0.5, 0, 0.1388]], "relaxed_in": "SCAN", "starting_structure": "a measured one from the Crystallography Open Database", "before_relaxation": {"space_group": "Immm", "cell": {"a": 3.008, "b": 4.555, "c": 9.898}, "sites": [["Ag", "4i", 0, 0, 0.3576], ["Pd", "2a", 0, 0, 0], ["O", "4j", 0.5, 0, 0.1373]]}}, "values": {"volume_Å3_per_atom": 13.55, "density_g_per_cm3": 8.68, "formation_energy_eV_per_atom": -0.328, "band_gap_eV": 0.26, "least_direct_gap_eV": 1.17, "magnetic_order": "none"}, "measured": ["Measured at an unlisted temperature: a = 3.008 Å, b = 4.555 Å and c = 9.898 Å (Schreyer and Jansen, Solid State Sciences, 2001; COD 1509691). The relaxed volume is 0.1% smaller. In the measured cell, the relaxed fractional coordinates put every atom within 0.02 Å of its measured place."], "notes_on_the_results": {"notes": ["Relaxed Ag₂PdO₂: space group Immm, 5 atoms in the primitive cell, 13.55 Å³ per atom, 8.68 g/cm³", "Neighbours: Ag has 4 O (2 at 2.27 and 2 at 2.65 Å, the nearest two 179° apart), 3 Ag (1 at 2.82 and 2 at 3.00 Å) and 4 Pd at 3.07 Å. Pd has 4 O at 2.04 Å, 2 Pd at 3.00 Å and 8 Ag at 3.07 Å. O has 2 Pd at 2.04 Å (95° apart) and 4 Ag (2 at 2.27 and 2 at 2.65 Å).", "Formation energy: −0.328 eV per atom, from fcc Ag (space group Fm-3m), fcc Pd (space group Fm-3m, ferromagnetic in SCAN, unlike the real metal) and O₂ molecules.", "Magnetism: no moments survive from a start with parallel spins.", "Band gap (SCAN): 0.26 eV, indirect, from the zone-boundary point k = (0.5, 0.5, 0.5) to Γ. The least direct gap is 1.17 eV, at Γ. Here k is in the reciprocal axes of the conventional cell."]}, "run_times": {"this_calculation": ["VASP, SCAN single point, 2 runs (5 atoms): 95 s (64 k-points, spin-polarised, light settings) and 2.0 min (384 k-points) on 4 vCPUs (AMD EPYC).", "The learned potential PET-OMat, finite-difference Hessian to precondition DFT's relaxation, 2 runs (5 atoms): 8 to 13 s each on 4 vCPUs (Intel Xeon).", "VASP, SCAN relaxation (5 atoms, 135 k-points, 4 steps): 5.2 min on 4 vCPUs (AMD EPYC).", "VASP, SCAN relaxation (5 atoms, 320 k-points, 3 steps): 2.5 min on 16 vCPUs (AMD EPYC).", "VASP, SCAN single point with band energies (5 atoms, 320 k-points, bands at 329 k-points): 13 min on 4 vCPUs (AMD EPYC).", "Together these used 2.1 vCPU-hours."]}}